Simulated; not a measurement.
{"material": "Pnma Ni₂Si(100) on I4/mmm MoSi₂(001)", "family": "joints between two conductors", "design": {"substrate": "MoSi2", "film": "Ni2Si", "fit": 1}, "method": "One abrupt interface between two stoichiometric slabs in vacuum, at 0 K, with the film strained to the substrate. Indices are on the axes of each space group's standard setting. Each crystal was relaxed beforehand in r²SCAN+rVV10 in VASP. The learned potential PET-MAD ranked its faces and endings, and with D3 chose the arrangement, and but for magnetic metals and some other magnets set the film's thinning and inner displacements and each slab's far face, which DFT holds as they are. r²SCAN+rVV10 in our DFT code (PAW, 480 eV, dipole correction) relaxed up to 6 Å on each side of the interface, and the same atoms of each slab alone, for up to three pairs of endings. The values are those of the pair with the highest work of separation less the cost of its two cuts, which is the potential's less what the bare slabs gain in DFT.", "check_against_measurements": {"summary": "The works were compared with published values for 30 pairs. The 6 pairs of solid elements, whose values rest on estimated surface energies, were 0.27 J/m² off (root mean square), but the 24 of a metal on a carbide, nitride or boride, mostly measured as liquid drops and then raised by 28% (the median by which the solid metals' calculated surface energies exceed their liquids' measured surface tensions), were 1.3 J/m² too high on average, and their differences hardly beat predicting none (1.15 against 1.26 J/m²). The work functions of 41 faces, nearly all of elements, were 0.31 eV off, and 0.11 eV too low on average. Works between other compounds, and the distance, are unchecked. About a fifth of the library was added after this comparison: most of its magnets, ordered alloys and semimetals, every crystal of over 24 atoms, and those with Pr, Nd or a noble gas.", "properties": {"work of separation": {"bar": "missed, with an error in a change of 1.18 J/m², against a bar of 0.45 and 1.44 for predicting no change", "least_change_taken_as_resolved": "1.45 J/m²"}, "contact potential": {"bar": "missed, with an error in a change of 0.41 eV, against a bar of 0.30 and 0.82 for predicting no change", "least_change_taken_as_resolved": "0.45 eV"}}}, "warnings": ["Nothing tests how far the two crystals would react in time, or whether this interface could be grown. Other faces, endings or oxygen contents can give very different values."], "substrate": {"formula": "MoSi2", "space_group": "I4/mmm", "lattice_lengths_A": [3.198, 3.198, 7.817], "face": "(001)", "cells_in_the_ending": 1, "outer_planes_before_relaxing": "Si, Mo at 1.3 Å, Si at 2.6 Å", "on_the_relaxed_bare_face": "each element's outermost atom lies at a depth of 0.0 Å for Si and 1.2 Å for Mo", "bare_work_function_eV": 4.6}, "film": {"formula": "Ni2Si", "space_group": "Pnma", "lattice_lengths_A": [4.913, 3.698, 6.996], "face": "(100)", "cells_in_the_ending": 1, "outer_planes_before_relaxing": "Ni, Ni at 0.4 Å, NiSi at 1.1 Å, NiSi at 1.7 Å", "on_the_relaxed_bare_face": "each element's outermost atom lies at a depth of 0.0 Å for Ni and 0.8 Å for Si", "note": "The lattice lengths are the unstrained crystal's, and the bare levels the strained film's.", "bare_work_function_eV": 4.58}, "fit": "2 cells of Ni₂Si(100) on 5 of MoSi₂(001), with [010] along [120], in 51.1 Å² and 105 atoms; the film is strained by +2.2% and −3.3% in the plane and +1.1% along its normal", "values": {"work_of_separation_J_per_m2": 4.28, "shortest_distance_across_A": 2.18, "contact_potential_eV": -0.02}, "standard_errors": {}, "definitions": {"work_of_separation_J_per_m2": "The energy to part the interface into two relaxed slabs, with the film still strained.", "shortest_distance_across_A": "The shortest distance between an atom of the substrate and one of the film.", "contact_potential_eV": "The film's work function less the substrate's, on the bare faces that join."}, "search": ["the learned potential PET-MAD, with D3's dispersion, relaxed 48 placings of 3 pairs of endings, and has a work of separation of 4.43 J/m² for this one", "MoSi₂ ends, before relaxing and in one cell of its face, in Si, Mo at 1.3 Å, Si at 2.6 Å", "Ni₂Si ends, before relaxing and in one cell of its face, in Ni, Ni at 0.4 Å, NiSi at 1.1 Å, NiSi at 1.7 Å"], "other_endings": ["in the same DFT with Ni₂Si ending in Ni, NiSi at 0.7 Å, NiSi at 1.3 Å, Ni at 2.0 Å, which ranks 0.68 J/m² behind: contact potential +0.26 eV and work of separation 3.48 J/m², with a bare work function of 4.86 eV for Ni₂Si and Ni–Si nearest across (its joined cell's furthest atom, of Ni, moved 0.61 Å)", "in the same DFT with Ni₂Si ending in NiSi, NiSi at 0.7 Å, Ni at 1.4 Å, Ni at 1.8 Å, which ranks 1.13 J/m² behind: contact potential +0.15 eV and work of separation 3.15 J/m², with a bare work function of 4.76 eV for Ni₂Si and Ni–Si nearest across (its joined cell's furthest atom, of Ni, moved 0.58 Å)"], "bonding": "shortest distance across 2.18 Å (Ni–Si, the film's atom first); contacts within 1.17 times their covalent radii and 0.7 Å of both atoms' shortest: Ni–Si 29.3 per nm² at 2.18–2.73 Å, Si–Si 2.0 per nm² at 2.52 Å, Ni–Mo 5.9 per nm² at 2.61–2.83 Å", "structure": {"cell_A": [[3.198, 6.396, 0.0], [-6.396, 3.198, 0.0], [0.0, 0.0, 35.84]], "symbols": "Si Mo Si Si Mo Si Si Mo Si Si Mo Si Si Mo Si Si Mo Si Si Mo Si Si Mo Si Si Mo Si Si Mo Si Si Mo Si Si Mo Si Si Mo Si Si Mo Si Si Mo Si Ni Si Si Ni Ni Ni Ni Si Si Ni Ni Ni Ni Si Si Ni Ni Ni Ni Si Si Ni Ni Ni Ni Si Si Ni Ni Ni Ni Si Si Ni Ni Ni Ni Si Si Ni Ni Ni Ni Si Si Ni Ni Ni Ni Si Si Ni Ni Ni Ni Si Si Ni Ni Ni", "substrate_atoms": 45, "positions_from_the_learned_potential_A": [[-1.6, 4.79, 6.58], [-3.2, 3.2, 7.82], [-1.6, 4.8, 9.08], [-0.0, 6.4, 10.38], [-1.6, 4.8, 11.65], [-3.19, 3.2, 12.92], [-1.56, 4.81, 14.24], [-3.2, 3.21, 15.4], [-1.59, 4.56, 16.74], [-1.6, 7.99, 6.58], [-3.2, 6.39, 7.82], [-1.6, 7.99, 9.08], [-3.2, 3.2, 10.38], [-1.6, 7.99, 11.65], [-3.2, 6.4, 12.95], [-1.61, 8.0, 14.25], [-3.18, 6.39, 15.51], [-1.56, 8.19, 16.74], [-4.79, 4.79, 6.58], [-3.2, 9.59, 7.82], [-4.8, 4.8, 9.08], [-3.2, 6.4, 10.38], [-4.8, 4.8, 11.65], [-0.01, 0.01, 12.96], [-4.8, 4.8, 14.24], [3.15, 6.41, 15.56], [-4.78, 4.79, 16.78], [1.6, 4.79, 6.58], [-0.0, 3.2, 7.82], [1.6, 4.8, 9.08], [-0.0, 0.0, 10.38], [1.6, 4.8, 11.65], [-0.0, 3.19, 12.94], [1.6, 4.8, 14.28], [0.02, 3.17, 15.46], [1.61, 4.66, 16.83], [-1.6, 1.6, 6.58], [-0.0, 6.39, 7.82], [-1.6, 1.6, 9.08], [-0.0, 3.2, 10.38], [-1.6, 1.6, 11.65], [0.0, 6.4, 12.97], [-1.62, 1.59, 14.28], [-0.01, 6.4, 15.55], [-1.58, 1.98, 17.01], [0.02, 5.5, 29.26], [2.07, 4.48, 29.22], [-1.88, 4.46, 28.83], [-3.95, 5.5, 28.67], [0.29, 3.37, 28.11], [-1.81, 6.42, 27.66], [-4.0, 7.52, 26.93], [0.3, 5.37, 26.92], [-3.68, 5.35, 26.4], [-1.6, 4.32, 26.27], [0.6, 3.22, 25.61], [-2.26, 6.64, 25.16], [-0.02, 5.52, 24.61], [2.06, 4.49, 24.39], [-1.94, 4.49, 23.99], [-4.01, 5.52, 23.79], [0.14, 3.43, 23.18], [-1.79, 6.42, 22.73], [-4.04, 7.53, 22.1], [0.31, 5.37, 22.02], [-3.71, 5.36, 21.51], [-1.6, 4.31, 21.43], [0.61, 3.14, 20.68], [-2.32, 6.66, 20.3], [-0.02, 5.54, 19.79], [2.02, 4.5, 19.47], [-1.96, 4.52, 19.24], [-4.04, 5.58, 18.77], [0.08, 3.54, 18.22], [-1.75, 6.37, 17.95], [-1.58, 2.31, 29.26], [0.47, 1.28, 29.22], [-0.28, 7.66, 28.83], [-2.36, 8.69, 28.67], [1.89, 6.57, 28.11], [-3.41, 3.22, 27.66], [-5.6, 4.32, 26.93], [-1.3, 2.17, 26.92], [-2.08, 8.55, 26.4], [-0.01, 7.52, 26.27], [2.2, 6.42, 25.61], [-3.85, 3.44, 25.16], [-1.62, 2.32, 24.61], [0.46, 1.29, 24.39], [-0.34, 7.69, 23.99], [-2.41, 8.72, 23.79], [1.75, 6.65, 23.18], [-3.38, 3.2, 22.74], [-5.61, 4.32, 22.15], [-1.27, 2.14, 21.93], [-2.1, 8.57, 21.5], [-0.01, 7.53, 21.38], [2.28, 6.43, 20.68], [-3.88, 3.47, 20.31], [-1.61, 2.28, 19.61], [0.44, 1.3, 19.24], [-0.36, 7.67, 19.12], [-2.44, 8.72, 18.82], [1.66, 6.49, 18.16], [-3.36, 3.28, 17.99]], "relaxed_positions_A": [[-1.6, 4.79, 6.58], [-3.2, 3.2, 7.82], [-1.6, 4.8, 9.08], [-0.0, 6.4, 10.38], [-1.6, 4.8, 11.65], [-3.19, 3.2, 12.92], [-1.57, 4.82, 14.27], [-3.2, 3.22, 15.45], [-1.59, 4.55, 16.78], [-1.6, 7.99, 6.58], [-3.2, 6.39, 7.82], [-1.6, 7.99, 9.08], [-3.2, 3.2, 10.38], [-1.6, 7.99, 11.65], [-3.21, 6.4, 12.95], [-1.62, 8.02, 14.29], [-3.19, 6.4, 15.53], [-1.58, 8.18, 16.78], [-4.79, 4.79, 6.58], [-3.2, 9.59, 7.82], [-4.8, 4.8, 9.08], [-3.2, 6.4, 10.38], [-4.8, 4.8, 11.65], [-0.0, 0.01, 12.97], [-4.8, 4.81, 14.26], [3.17, 6.44, 15.62], [-4.77, 4.87, 16.83], [1.6, 4.79, 6.58], [-0.0, 3.2, 7.82], [1.6, 4.8, 9.08], [-0.0, 0.0, 10.38], [1.6, 4.8, 11.65], [-0.0, 3.19, 12.94], [1.6, 4.81, 14.3], [0.01, 3.18, 15.51], [1.57, 4.68, 16.81], [-1.6, 1.6, 6.58], [-0.0, 6.39, 7.82], [-1.6, 1.6, 9.08], [-0.0, 3.2, 10.38], [-1.6, 1.6, 11.65], [0.0, 6.41, 12.97], [-1.62, 1.6, 14.31], [-0.01, 6.42, 15.63], [-1.63, 1.95, 17.0], [0.03, 5.43, 29.38], [2.08, 4.41, 29.34], [-1.87, 4.39, 28.94], [-3.94, 5.43, 28.79], [0.3, 3.3, 28.22], [-1.8, 6.35, 27.78], [-3.99, 7.45, 27.05], [0.31, 5.3, 27.04], [-3.67, 5.29, 26.52], [-1.6, 4.25, 26.39], [0.61, 3.15, 25.73], [-2.25, 6.57, 25.28], [-0.01, 5.45, 24.72], [2.07, 4.42, 24.51], [-1.93, 4.42, 24.11], [-4.0, 5.45, 23.9], [0.12, 3.38, 23.26], [-1.73, 6.32, 22.82], [-4.0, 7.45, 22.24], [0.36, 5.28, 22.01], [-3.69, 5.29, 21.62], [-1.58, 4.24, 21.47], [0.66, 3.06, 20.75], [-2.31, 6.59, 20.38], [-0.02, 5.48, 19.81], [2.02, 4.44, 19.42], [-1.95, 4.46, 19.27], [-4.04, 5.48, 18.95], [0.12, 3.44, 18.27], [-1.79, 6.35, 17.99], [-1.57, 2.24, 29.38], [0.48, 1.21, 29.34], [-0.27, 7.59, 28.94], [-2.35, 8.63, 28.79], [1.9, 6.5, 28.22], [-3.4, 3.15, 27.78], [-5.59, 4.25, 27.05], [-1.29, 2.1, 27.04], [-2.07, 8.48, 26.52], [0.0, 7.45, 26.39], [2.21, 6.35, 25.73], [-3.84, 3.37, 25.28], [-1.61, 2.25, 24.72], [0.47, 1.22, 24.51], [-0.33, 7.62, 24.11], [-2.4, 8.65, 23.9], [1.72, 6.6, 23.26], [-3.31, 3.1, 22.83], [-5.58, 4.24, 22.27], [-1.23, 2.06, 21.94], [-2.08, 8.49, 21.61], [0.01, 7.45, 21.41], [2.33, 6.34, 20.75], [-3.87, 3.39, 20.4], [-1.61, 2.24, 19.68], [0.4, 1.23, 19.22], [-0.33, 7.62, 19.12], [-2.41, 8.65, 18.96], [1.68, 6.48, 18.21], [-3.41, 3.26, 18.05]], "largest_force_eV_per_A": 0.052}, "run_times": ["structure search with the learned potential PET-MAD and D3 (105 atoms): 334 s on 16 vCPUs (AMD EPYC).", "r²SCAN+rVV10 relaxation of a slab in our DFT code, 7 runs (45 to 105 atoms): 43 to 195 s each on 16 vCPUs (AMD EPYC, Intel Xeon).", "r²SCAN+rVV10 single point of a slab in our DFT code, 7 runs (45 to 105 atoms): 46 to 369 s each on 16 vCPUs (AMD EPYC)."]}